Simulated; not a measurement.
{"formula": "PdSeO3", "space_group": "P2_1/m", "property": "point defect", "of": {"defect": "interstitial Pd"}, "method": {"name": "HSE06 supercell at one k-point, with the atoms held where r²SCAN+rVV10 left them after a search in PBEsol, and corrected for its size", "program": "VASP 6.6.1, with our DFT code for the band gap and the permittivities, and pydefect 0.10.1 for the correction", "known_error": "This sort of defect wasn't checked systematically, but donors' levels deeper than 0.1 eV were 0.3 eV from measured ones on average, and anion vacancies' 0.5 eV."}, "notes": ["Charges from +4 to −2 were calculated, in a supercell of 60 atoms whose images lie 9.9 Å apart. There, at one mean-value k-point, away from Γ, VASP relaxed eleven defect structures with PBEsol, and then, with r²SCAN+rVV10, the best at each charge that the defect held. A relaxation stops, often at its first step in the second functional, once it is predicted to gain under 4 meV more in the first or 8 meV in the second, and that gain is counted. One that runs out of steps may have up to 50 meV left. The size correction (after Kumagai and Oba) uses a static permittivity of 5.1 to 7.5 by axis.", "VASP then ran HSE06 on four of the defect's structures and on the perfect cell, with the atoms held. Those are the states that were stable in r²SCAN or might become so, with any other spin that lay lowest in PBEsol but that neither of the two could hold, and the hybrid hasn't tested any other charge. The valence-band top is the perfect cell's highest level, moved by r²SCAN's step from its k-point to the true top, and the gap of 2.8 eV is HSE06's by our DFT code.", "Where Pd has a partly filled d or f shell, its levels are less sure, since its structures and spins come from semilocal functionals, and a hybrid too can misplace such a shell.", "Each charge's spin was chosen at a k-point that splits degenerate levels, and in PBEsol unless another came close there, so a higher one may be the true one. Only its likeliest places were calculated, so a lower one may have been missed. Only the nearest neighbours are listed, so longer bonds may be left out.", "In such a compound of Pd, HSE06's gap may be too wide as well as too narrow, and the levels' depths err with it.", "The remaining notes are on the crystal's structure and ground state.", "In our tests on compounds of Rh, Ir, Pd, Pt or Au with oxygen or a halogen, the gap in r²SCAN+rVV10 was typically 30 to 50% narrower than HSE06's, which may itself be too wide."], "caution": "Some of these results are doubtful; see the notes after them.", "values": {"host_band_gap_eV": 2.84, "transition_levels": [{"charges": "+1/0", "above_valence_band_eV": 1.25, "below_conduction_band_eV": 1.59}]}, "structure": {"cell": {"a": 3.87, "b": 6.385, "c": 6.112, "beta": 96.4}, "sites": [["Pd", "2a", 0, 0, 0], ["Se", "2e", 0.4376, 0.25, 0.6696], ["O", "2e", 0.2926, 0.25, 0.9411], ["O", "4f", 0.2966, 0.5395, 0.2901]], "relaxed_in": "r²SCAN+rVV10", "starting_structure": "a measured one from the Crystallography Open Database"}, "ground_state": {"method": "r²SCAN+rVV10", "program": "our DFT code", "energy_above_hull_meV_per_atom": 5, "magnetic_order": "none"}, "notes_on_the_results": {"notes": ["As the Fermi level rises through the gap, the defect's charge goes from +1 to 0. (+1/0) lies 1.25 eV above the valence-band top and 1.59 eV below the conduction-band bottom. No negative state was found to be stable in the gap (though the crossing (0/−1) lies only 0.05 eV inside the conduction band).", "Counting from the valence-band top, the study from r²SCAN+rVV10's energies, in the same gap, has (+2/+1) at 0.04 eV; (+1/0) at 1.15 eV; (0/−1) at 2.46 eV.", "At a charge of +1, with one unpaired electron and 75% of the atoms' spin on one Pd, it has 3 O at 2.29 to 2.49 Å, 1 Se at 2.67 Å and 2 Pd at 2.73 Å. At a charge of 0, it has 1 Se at 2.38 Å, 5 O at 2.40 to 2.81 Å and 2 Pd at 2.88 Å.", "At a charge of −1, HSE06 leaves a force of 1.5 eV/Å, net of any in the perfect cell, on an atom of a localised state that misses being stable by 0.05 eV, so that state might gain up to some tenths of an eV by relaxing."]}, "run_times": {"this_property": ["Our DFT code, r²SCAN single point, 2 runs (10 atoms): 4 s (60 k-points) and 9 s (240 k-points) on 4 vCPUs (Intel Xeon 6975P-C).", "Our DFT code, r²SCAN single point with band energies, 4 runs (10 atoms): from 6 s (60 k-points, bands at 29 k-points) to 31 s (60 k-points, bands at 144 k-points) on 4 vCPUs (Intel Xeon), summing to 61 s.", "Our DFT code, HSE06 single point with band energies (10 atoms, 112 k-points, bands at 3 k-points): 76 s on 16 vCPUs (AMD EPYC).", "Our DFT code, r²SCAN DFPT Γ-point phonons, permittivity and Born charges with their ground state (10 atoms, 108 k-points, further k-points of its own for the field's response): 64 s on 4 vCPUs (AMD EPYC 9R45).", "pydefect, finite-size charge corrections, 17 runs: 2 to 3 s each on 4 vCPUs, summing to 36 s.", "Its runs, timed or not, include those on the perfect crystal, and the semilocal search for the defect's structures."]}}